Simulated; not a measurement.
{"formula": "RbOs2O6", "space_group": "Fd-3m", "property": "sound speeds, the Debye temperature, and rough estimates of the thermal conductivity", "method": {"name": "Christoffel's equation for sound, starting from the crystal as relaxed in revPBE", "program": "dft", "run_in": "revPBE", "by_quantity": ["Debye temperature, longitudinal speed of sound, transverse speed of sound: revPBE, from the elastic constants"], "in_general": "The elastic constants, from strained cells in the ground state's own method, give the speeds and the Debye temperature. Cahill's model gives the conductivity of a glass, and Slack's formula a rough one for the crystal, with no scattering calculated and the anharmonicity guessed from Poisson's ratio. In our test on 51 measured crystals, with r²SCAN's elastic constants, Slack's was typically off by a factor of 2.6, either way. The ground state's own program gives the stresses. Our own scripts fit the elastic constants to them, and apply the published formulas."}, "values": {"longitudinal_sound_speed_of_a_polycrystal_in_km/s": 5.84, "shear_sound_speed_of_a_polycrystal_in_km/s": 3.43, "Debye_mean_of_the_sound_speeds_in_km/s": 3.79, "highest_sound_speed_in_any_direction_in_km/s": 6.01, "lowest_sound_speed_in_any_direction_in_km/s": 3.12, "acoustic_impedance_of_a_polycrystal_in_MRayl": 40.3, "Debye_temperature_from_the_elastic_constants_in_K": 457, "least_lattice_thermal_conductivity_at_300_K_by_Cahill's_model_in_W/(m_K)": 1.01, "lattice_thermal_conductivity_at_300_K_by_Slack's_formula_in_W/(m_K)": null}, "structure": {"origin_choice": 2, "cell": {"a": 10.265}, "sites": [["Rb", "8a", 0.125, 0.125, 0.125], ["Os", "16d", 0.5, 0.5, 0.5], ["O", "48f", 0.4358, 0.125, 0.125]], "relaxed_in": "revPBE", "starting_structure": "a measured one from the Crystallography Open Database"}, "notes_on_the_results": {"notes": ["Sound, from the elastic constants by the DFT code's revPBE: in a polycrystal 5.84 km/s lengthwise and 3.43 in shear, from a bulk modulus of 127 GPa, a shear modulus of 81.0 GPa and a density of 6.90 g/cm³. Its acoustic impedance is 40.3 MRayl.", "The three waves' speeds in km/s are 5.60, 3.65 and 3.65 along a. Over all directions they range from 3.12 to 6.01.", "Debye temperature: 457 K, from a mean speed of 3.79 km/s, which is over the single crystal's directions and weights the slowest waves most.", "Cahill's model gives 1.01 W/(m K) at 300 K for the conductivity that its lattice would have as a glass, which is roughly the least that it could have.", "In revPBE it is a metal, whose electrons carry and scatter heat, so Slack's estimate is left out."]}, "run_times": {"this_calculation": ["revPBE relaxation in a fixed cell for the elastic constants, 2 runs (18 atoms, 10×10×10 k-mesh, 5 steps): 1.8 min each on 16 vCPUs (Intel Xeon)."]}}